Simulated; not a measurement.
{"material": "amorphous Ta₆₁Si₃₄Hf₅ oxide", "family": "amorphous high-κ oxides", "design": {"base": "Ta", "second": "Hf", "second_percent": 5, "third": "Si", "third_percent": 34, "fourth": null, "fourth_percent": 0, "nitrogen": 0}, "nominal_atomic_percent": {"Hf": 1.51, "O": 69.74, "Si": 10.29, "Ta": 18.46}, "method": "The learned potential PET-MAD-S 1.6 cooled 6 melts of about 98 atoms (starting temperature 4200 to 4500 K) at 93 to 98 K/ps, with its pressure corrected to DFT's, to 45% of their starting temperature, and then to 300 K in a few ps. r²SCAN+rVV10 then relaxed each glass's atoms and volume at 0 K. Springs kept the hot anions from pairing. So fast a quench leaves more disorder than a real glass has, and the composition may really crystallise or unmix. VASP then calculated the cells in r²SCAN+rVV10 at one k-point, without spin. A cell counts as relaxed if no force is over 0.15 eV/Å. A learned potential proposes how the ions follow a strain or a field, and directions in which it slides are pinned. That can leave one cell's modulus a fifth too high. The moduli are Voigt's averages, an upper bound. Neighbours are counted within 1.32 times the cation's usual distance to its three nearest anions, and their means are over the cations. The mean bond length averages each kind of bond's median. The formation energy is from the elements' crystals and molecules, whose runs had their own cutoff and k-meshes, with no correction. The electrons' responses are plain r²SCAN's. The spectrum is of independent electrons on a finer mesh, with the empty bands raised by HSE06's shift. Tauc's line is fitted where α is 30,000 to 200,000 per cm, and no gap is given where it ends well below the cells' lowest transitions. The index is at 633 nm, from ε∞ in a finite field, with that spectrum's dispersion.", "check_against_measurements": {"summary": "Against measurements on dense films and bulk glasses of oxides and oxynitrides, this method's mean error, and its root-mean-square error in a change, were: density 1% low and 5% (45 cases); Young's modulus 18% low and 21% (29 cases); index 1% high and 3% (34 cases); dielectric constant κ 3% low and 37% (76 cases); Tauc gap 13% low and 23% (31 cases, and 1 with no value). Over amorphous materials of all sorts, they were 1% high and 2% for 50 bond lengths, and 1% high and 13% for 53 coordination numbers. No formation energy or thermal conductivity was compared.", "properties": {"density": {"bar": "met", "least_change_taken_as_resolved": "12%"}, "Young's modulus": {"bar": "missed, with an error in a change of 21% (23% among films), against a bar of 11% and 64% for predicting no change", "least_change_taken_as_resolved": "26%"}, "refractive index": {"bar": "missed, with an error in a change of 4.1% among films, against a bar of 3.5% and 19% for predicting no change", "least_change_taken_as_resolved": "7%"}, "dielectric constant κ": {"bar": "missed, with an error in a change of 37% (45% among films), against a bar of 15% and 90% for predicting no change", "least_change_taken_as_resolved": "57%"}, "Tauc gap": {"bar": "missed, with an error in a change of 23%, against a bar of 9% and 39% for predicting no change", "least_change_taken_as_resolved": "26%"}, "mean bond length": {"bar": "missed, with an error in a change of 2.7% among films, against a bar of 2% and 22% for predicting no change", "least_change_taken_as_resolved": "4%"}, "mean coordination number": {"bar": "missed, with an error in a change of 13% (15% among films), against a bar of 10% and 69% for predicting no change", "least_change_taken_as_resolved": "17%"}}}, "density_g_per_cm3": {"mean": 5.868, "standard_error": 0.082, "cells": 6}, "youngs_modulus_gpa": {"mean": 80.131, "standard_error": 2.236, "cells": 5}, "refractive_index": {"mean": 1.909, "standard_error": 0.003, "cells": 4}, "static_dielectric_constant": {"mean": 12.167, "standard_error": 0.506, "cells": 4}, "tauc_gap_ev": {"mean": 4.84, "standard_error": 0.013, "cells": 4}, "mean_coordination": {"mean": 4.994, "standard_error": 0.038, "cells": 6}, "mean_bond_length_angstrom": {"mean": 1.863, "standard_error": 0.003, "cells": 6}, "formation_energy_ev_per_atom": {"mean": -3.012, "standard_error": 0.001, "cells": 6}, "reuss_lower_bound_on_youngs_modulus_gpa": 67.142, "neighbours": {"Hf": {"O": {"number": 6.111, "median_distance_angstrom": 2.078}}, "O": {"Hf": {"number": 0.135, "median_distance_angstrom": 2.078}, "Si": {"number": 0.591, "median_distance_angstrom": 1.623}, "Ta": {"number": 1.441, "median_distance_angstrom": 1.941}}, "Si": {"O": {"number": 4.017, "median_distance_angstrom": 1.623}}, "Ta": {"O": {"number": 5.444, "median_distance_angstrom": 1.941}}}, "spectrum": {"note": "Near and below the gap it includes the defect states that so fast a quench leaves.", "photon_energy_ev": [3.8, 4.3, 4.8, 5.3, 5.8, 6.3, 6.8, 7.3, 7.8], "epsilon_2": [0.0, 0.0, 0.019, 0.41, 1.577, 3.132, 3.894, 4.035, 3.727]}, "notes_on_the_results": {"remarks": ["Cell 4 gave no elastic constants. They came out unstable, which this method's noise can cause.", "HSE06's highest filled and lowest empty levels at Γ, which may be a defect's, lie 4.93, 4.83, 5.04, 4.41 eV apart in the cells. It puts the six levels on each side of the gap 1.09 eV further apart, on average, than r²SCAN does.", "Tauc's line is fitted to the cells' mean r²SCAN spectrum of independent electrons, raised by that much, where α is 30,000 to 200,000 cm⁻¹. α first reaches 10,000 cm⁻¹ at 5.00 eV and 100,000 cm⁻¹ at 5.55 eV.", "The cells' own indices are 1.908, 1.918, 1.907, 1.903, and those cells' mean density is 5.992 g/cm³."]}, "run_times": ["melt and quench on the learned potential PET-MAD-S 1.6 (with VASP's single points, to correct its pressure), 6 runs (96 to 99 atoms): 6,084 to 6,690 s each on 4 vCPUs (AMD EPYC).", "r²SCAN+rVV10 relaxation in VASP, 6 runs (96 to 99 atoms): 508 to 1,295 s each on 16 vCPUs (AMD EPYC, Intel Xeon).", "r²SCAN response to a field in VASP, 4 runs (96 to 99 atoms): 1,828 to 2,428 s each on 16 vCPUs (AMD EPYC, Intel Xeon).", "r²SCAN+rVV10 force constants in VASP, 4 runs (96 to 99 atoms): 330 to 727 s each on 16 vCPUs (AMD EPYC).", "r²SCAN+rVV10 elastic constants in VASP, 5 runs (96 to 99 atoms): 598 to 1,299 s each on 16 vCPUs (AMD EPYC, Intel Xeon).", "HSE06 levels in VASP, 4 runs (96 to 99 atoms): 120 to 323 s each on 16 vCPUs (AMD EPYC, Intel Xeon).", "r²SCAN optical spectrum in VASP, 4 runs (96 to 99 atoms): 344 to 905 s each on 16 vCPUs (AMD EPYC, Intel Xeon).", "r²SCAN+rVV10 elastic constants in VASP, with no result: 1,116 s on 16 vCPUs (Intel Xeon)."]}